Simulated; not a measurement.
{"film": "amorphous In–Ga–Zn oxide (In:Ga:Zn = 3:1:1)", "defect": "one H in an oxygen vacancy", "method": "Plane-wave PAW DFT in VASP 6.6.1, with the potentials In_d, Ga_d_GW, Zn, O and H, at 450 eV, in a periodic amorphous cell of about 72 metal atoms, made self-consistent at the one k-point (¼, ¼, ¼). Each run begins with a rough one in PBEsol, which in a charged cell gives a BRMIX warning, as it starts from neutral atoms. Every run is a single point at a structure that r²SCAN relaxed in our DFT code, in a cell that a learned potential had quenched. A defect's structure is a minimum from a search about one site. It needn't be the lowest there, nor its charge the stable one. The cell has one defect for about 100 O, and a uniform background cancels any charge. Its O are matched to the perfect film's by the least movement, which also names any vacant site, and a distance from the defect is from the nearest of that site and its H. r²SCAN and LAK are meta-GGAs, and HSE06 is a screened hybrid. A quadrupole coupling, as NMR sees it, is C_Q = eQV_zz/h, where V_zz is the largest principal value in size of the electric field gradient at the nucleus, with the atoms at rest and no spin. η is that tensor's asymmetry, from 0 to 1, and near 1 the sign of C_Q means little. Q is 2.85783 for ²H, −25.58 for ¹⁷O, 772 for ¹¹⁵In, 107 for ⁷¹Ga and 122 for ⁶⁷Zn, in mb (Pyykkö, Mol. Phys. 116, 1328, 2018), the last good to 8%. The cores are frozen, so their polarisation is left out. The atoms described are any H, any hydroxyl's O, the nearest metal to any H on metal and, where electrons are trapped, the nearby metal or pair of metals whose spheres gain most s electrons in r²SCAN. Beside an H, those must also match the metals that hold the electrons in our DFT code. If that leaves no O or no metal, the most changed one is added, which is that within 4 Å whose 1s level the defect moves most, up or down. In, Ga and Zn count as bonded to O within 2.65, 2.35 and 2.5 Å, and to H within 2.45, 2.2 and 2.25, and H to O within 1.3.", "film's_making": "The film is modelled by 8 cubic, periodic and stoichiometric cells of 168 atoms, with no surface and no hydrogen of their own. A learned potential cooled each from a melt, at 10 K/ps from 1,900 to 700 K, at no pressure. r²SCAN relaxed the cells to zero pressure, though a cube keeps a shear stress of about 1 GPa, and aged them: it put a vacancy (neutral, and +2) or a proton at each O, or a hydride beside each metal atom, relaxed, undid that and relaxed again, and kept any form that was over 0.04 eV lower with no O–O or metal–metal bond. A wider search can still find lower ones. A sputtered or ALD film isn't made so, and its structure may differ.", "known_errors": "Against PySCF's r²SCAN with all electrons in 11 small molecules, the gradients at In, Ga and Zn were on average 10 to 12% too small with the usual potentials, and 2 to 4% with semicore ones, which free the next s and p shells. With either they were about 4% too small at O, and 3% too large at H. In four cells of amorphous InGaZnO₄, semicore potentials raised In's by 10%, Ga's by 9% and Zn's by 4%. No value here is corrected for that. In five defects' cells with the usual potentials, a cutoff of 600 eV or four k-points moved an element's in r²SCAN by under 1% on average. No larger cell was tried, and no second code has repeated a film.", "lab_check": "Against seven measured couplings of Zn, Ga and O in crystalline oxides and hydroxides, r²SCAN's median miss was 20%, which misses our bar of 15%, LAK's 20% and HSE06's 18%. r²SCAN's were 20 to 26% too small at three Ga, 43% at the one Zn, and up to 17% too large at three O. With semicore potentials, which we tried afterwards, its median miss was 18%. We found none at In or H, or in a film.", "series": "Quadrupole couplings: single H atoms in oxygen vacancies in amorphous In–Ga–Zn oxide (In:Ga:Zn = 3:1:1)", "cell": {"name": "cell 7, site 113", "atoms_with_no_defect": "In42 Ga14 Zn14 O98", "side_Å": 12.91, "film's_density_g/cm³": 6.27}, "charge": "+1", "hydrogen_is": "H on metal", "metals_about_the_vacant_site_in_the_perfect_film": "In2Ga", "atoms_within_4_Å_of_the_defect_or_described_below,_by_their_numbers_in_this_cell,_xyz_in_Å": "the vacant site: 0.19 0.05 0.32; H 167: 0.00 0.00 0.00; Ga 48: 1.14 -0.45 -1.12; In 36: -0.89 1.74 -0.36; O 87: -0.17 1.14 2.58; O 160: 0.64 1.60 -1.89; In 2: 0.66 -0.86 2.71; O 135: 1.38 -2.29 -0.19; O 121: -1.68 -2.10 -0.75; O 117: 2.89 -0.03 -0.81; O 100: 2.46 0.39 2.23; O 132: -0.65 -2.31 2.00; O 75: 0.60 -1.49 -2.60; O 155: 0.37 3.24 0.54; O 109: -2.66 1.71 0.65; In 6: 1.53 2.32 2.21; Ga 52: -1.30 -1.82 -2.52; In 38: -0.34 -3.57 0.26; Zn 61: -2.48 -1.81 2.24; O 120: -1.99 -0.29 -3.22; In 3: 3.11 -2.34 0.98; O 107: -2.09 2.84 -1.85; O 159: 3.08 2.77 0.71", "nuclei": [{"nucleus": "²H of atom 167", "is": "an H on metal", "neighbours_(and_how_many_O_each_metal_has)": "Ga at 1.66 Å (4 O), In at 1.99 Å (4 O); nearest O at 2.56 and 2.69 Å", "C_Q_MHz": {"r²SCAN": 0.055, "LAK": 0.057, "HSE06": 0.057}, "η": {"r²SCAN": 0.53, "LAK": 0.54, "HSE06": 0.52}}, {"nucleus": "¹⁷O of atom 135", "is": "the most changed O within 4 Å", "neighbours_(and_how_many_O_each_metal_has)": "Ga at 2.08 Å (4 O), In at 2.09 Å (5 O), In at 2.19 Å (6 O), In at 2.31 Å (6 O)", "from_the_defect_Å": 2.68, "in_the_perfect_film": "In at 2.06 Å (5 O), In at 2.12 Å (6 O), In at 2.17 Å (7 O)", "moved_from_there_Å": 0.26, "in_the_perfect_film_in_r²SCAN": {"C_Q_MHz": 3.04, "η": 0.45}, "C_Q_MHz": {"r²SCAN": 1.23, "LAK": 1.15, "HSE06": 1.24}, "η": {"r²SCAN": 0.76, "LAK": 0.73, "HSE06": 0.86}}, {"nucleus": "⁷¹Ga of atom 48", "is": "the nearest metal to an H on metal", "neighbours": "O at 1.83, 1.88, 2.08 and 2.25 Å; H at 1.66 Å; nearest metal In at 3.09 Å", "from_the_defect_Å": 1.66, "in_the_perfect_film": "O at 1.83, 1.83, 1.90 and 1.99 Å; nearest metal In at 3.04 Å", "moved_from_there_Å": 0.27, "in_the_perfect_film_in_r²SCAN": {"C_Q_MHz": 20.5, "η": 0.34}, "C_Q_MHz": {"r²SCAN": 20.5, "LAK": 21.1, "HSE06": 21.4}, "η": {"r²SCAN": 0.6, "LAK": 0.57, "HSE06": 0.61}}], "other_atoms_within_4_Å": {"columns": "the atom (and its neighbours), its distance from the defect in Å, C_Q in MHz in the perfect film in r²SCAN, the same here in r²SCAN, LAK and HSE06, and η here in r²SCAN", "rows": ["In 36 (4 O and 1 H, was 5 O) 1.99 274 -293 -290 -318 0.16", "O 87 (In2Ga) 2.53 4.23 4.42 4.18 4.57 0.23", "O 160 (In2GaZn) 2.56 3.18 2.35 2.24 2.48 0.50", "In 2 (5 O, was 6 O) 2.60 189 250 248 264 0.31", "O 121 (InGa2) 2.79 3.94 3.74 3.44 3.90 0.58", "O 117 (In2Ga) 2.93 5.71 5.92 5.63 6.13 0.19", "O 100 (In3Zn) 2.99 2.15 2.31 2.09 2.49 0.27", "O 132 (In3Zn) 3.02 3.15 -3.92 -3.72 -4.08 0.87", "O 75 (InGa2, was In2Ga2) 3.05 4.79 4.98 4.75 5.13 0.37", "O 155 (In4) 3.20 -1.79 -1.72 -1.65 -1.78 0.61", "O 109 (In2Zn) 3.23 4.69 5.10 -4.68 5.43 0.99", "In 6 (5 O) 3.24 152 -162 -160 -173 0.81", "Ga 52 (4 O) 3.37 -16.0 -15.9 -15.9 -16.5 0.80", "In 38 (6 O) 3.59 -157 -78 -78 -81 0.86", "Zn 61 (4 O) 3.77 37.8 32.0 32.8 32.7 0.34", "O 120 (InGaZn) 3.80 5.17 5.16 4.80 5.38 0.90", "In 3 (5 O) 3.84 292 252 252 263 0.48", "O 107 (In4) 3.99 3.11 2.91 2.82 2.99 0.50", "O 159 (In3Ga) 3.99 -1.97 -2.05 -1.98 -2.10 0.60"]}, "run_times": ["r²SCAN ground state, with core levels and field gradients, in VASP, 2 runs (168 atoms): 625 to 707 s each on 16 vCPUs (AMD EPYC, Intel Xeon).", "LAK ground state, with core levels and field gradients, in VASP (168 atoms): 792 s on 16 vCPUs (AMD EPYC).", "HSE06 ground state, with core levels and field gradients, in VASP (168 atoms): 2,432 s on 16 vCPUs (Intel Xeon)."]}